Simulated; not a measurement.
{"formula": "Na3Pu2ZrS6", "space_group": "C2/m", "property": "magnetic ground state among collinear orders", "method": {"name": "r²SCAN", "program": "dft", "known_error": "On compounds of Ce, Yb and the actinides in our tests, it told rightly whether a magnet has a net moment or is an antiferromagnet in 29 of 41, and gave moments to 30 of 43 that have no magnetic order."}, "notes": ["The moments are spins alone, and a site's is that within a sphere whose radius is about 0.4 of its atom's shortest bond.", "A label such as S1 counts that element's sites, in the structure's order.", "The values with spin–orbit coupling rest on a further run, with no atom moved and the spins started along c. All the others leave it out. A small change in an actinide's spin doesn't show that the coupling matters little.", "The polarisation is averaged over about 0.1 eV.", "A partly filled 5f shell has several states in r²SCAN, and a calculation can end in one that is up to 0.1 eV per atom above the lowest, with another gap and another ranking of the magnetic orders. In our tests, r²SCAN's volumes for metals with moments on plutonium ran from 6% too small to 10% too large.", "The moments on plutonium are the spins alone, without the orbital moment, which opposes the spin and is usually as large or larger. The real moments on plutonium, and their order, may be quite different, and in many such metals they vanish. With five 5f electrons plutonium's real moment is about 1 μB at most, and with six it is zero, so a larger spin here doesn't mean a larger real moment.", "r²SCAN can give a metal moments that are too large, or that the real one lacks, and can choose the wrong order."], "caution": "Some of these results are doubtful; see the notes after them.", "values": {"magnetic_order": "ferromagnetic", "kind_of_order_is_decided_in_this_method": false, "net_moment_μB_per_formula_unit": 11.0, "magnetisation_T": 0.47, "site_moments_μB": {"Pu": 4.88, "Zr": 0.26, "S1": -0.04, "S2": -0.04}, "spin_polarisation_at_fermi_level_percent": 100, "whole_band_gap_of_the_insulating_spin_eV": 2.75, "with_spin_orbit": {"sizes_of_spin_moments_μB": {"Pu": 4.66, "Zr": 0.28}, "net_spin_moment_μB_per_formula_unit": 10.68}, "without_it_on_the_same_k_points": {"sizes_of_spin_moments_μB": {"Pu": 4.88, "Zr": 0.26}, "net_spin_moment_μB_per_formula_unit": 11.0}, "list_of_orders": [{"order": "parallel spins", "energy_meV_per_magnetic_atom": 0}, {"order": "spins opposed in none of the Pu–Pu pairs at 3.97 Å, none at 3.99 Å and half at 7.00 Å", "energy_meV_per_magnetic_atom": 0.3}, {"order": "spins opposed in none of the Pu–Pu pairs at 3.97 Å, none at 3.99 Å and all at 7.00 Å", "energy_meV_per_magnetic_atom": 0.9}, {"order": "spins opposed in half of the Pu–Pu pairs at 3.97 Å, all at 3.99 Å and 3/4 at 7.00 Å", "energy_meV_per_magnetic_atom": 25}, {"order": "spins opposed in all of the Pu–Pu pairs at 3.97 Å, none at 3.99 Å and half at 7.00 Å", "energy_meV_per_magnetic_atom": 31}]}, "structure": {"cell": {"a": 6.836, "b": 12.004, "c": 7.006, "beta": 109.35}, "sites": [["Na", "2a", 0, 0, 0], ["Na", "4g", 0, 0.3324, 0], ["Pu", "4h", 0, 0.1661, 0.5], ["Zr", "2d", 0, 0.5, 0.5], ["S", "4i", 0.2605, 0, 0.7274], ["S", "8j", 0.2322, 0.3439, 0.7286]], "relaxed_in": "r²SCAN", "starting_structure": "a calculated one from the Alexandria database"}, "ground_state": {"method": "r²SCAN", "program": "dft", "energy_above_hull_meV_per_atom": 13}, "notes_on_the_results": {"notes": ["By their coarse meshes of k-points, the list's energies can be several meV off.", "The magnetic order is undecided, since the lowest states are too close to rank with confidence. One of them has opposed spins and no net moment, and the values are for another.", "This is the lowest state found from 13 collinear starts. The list's distances and energies, per Pu, are from rougher runs with fewer k-points, on the structure relaxed from parallel spins. With the full k-points, and relaxed only where that promised a gain, the best other state lies within 0.1 meV per Pu of it. The list leaves out further states, from +25 up.", "It is a half-metal, with its gap in the minority spin. DFT can miss strong correlation in the 5f bands of plutonium, so the real states at the Fermi level may be quite different."]}}